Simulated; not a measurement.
{"formula": "Fe3GeTe2", "space_group": "P6_3/mmc", "property": "electric field gradients and quadrupole couplings", "method": {"name": "r²SCAN+rVV10", "program": "dft", "known_error": "In our tests on 74 crystals, none a known magnet or with a U, 83 quadrupole couplings lay typically 10% from the measured ones, but small ones can be far off, and in four salts with nearly degenerate d orbitals Fe's Mössbauer splittings were mostly 1.6 to 3 times too large."}, "notes": ["The gradients are for atoms at rest. Vzz is the tensor's principal value of largest size. A coupling is the size of eQVzz/h, for the isotope's tabulated quadrupole moment Q (Stone, IAEA, INDC(NDS)-0833, 2021). A site's number counts its element's sites in the structure's order.", "Spin–orbit coupling is left out, which can move the gradients at and beside Te. In our tests it moved some heavy elements' by next to nothing, and Bi's in Bi₂Se₃ by over half.", "The gradients are those of the magnetic state, whose order, uneven filling of the orbitals or slight distortion can give a site a gradient or an asymmetry that the structure's symmetry forbids. Where it makes a site's atoms differ, the largest is given. An NQR line leaves out the hyperfine field of that order, which would split it.", "The remaining notes are on the crystal's structure and ground state.", "r²SCAN+rVV10 can give a metal moments that are too large, or that the real one lacks, and can choose the wrong order."], "caution": "Some of these results are doubtful; see the notes after them.", "values": {"sites": {"Fe1": {"Vzz_1e21_V_per_m2": 2.74, "asymmetry": 0.0}, "Fe2": {"Vzz_1e21_V_per_m2": -4.53, "asymmetry": 0.0}, "Ge": {"Vzz_1e21_V_per_m2": 19.7, "asymmetry": 0.0, "Vzz_axis": "along c", "isotope": "73Ge", "quadrupole_coupling_size_MHz": 93.2, "highest_NQR_line_MHz": 15.5}, "Te": {"Vzz_1e21_V_per_m2": 13.7, "asymmetry": 0.0}}}, "structure": {"cell": {"a": 4.033, "c": 16.561}, "sites": [["Fe", "2c", "1/3", "2/3", 0.25], ["Fe", "4e", 0, 0, 0.1768], ["Ge", "2d", "1/3", "2/3", 0.75], ["Te", "4f", "1/3", "2/3", 0.0925]], "relaxed_in": "r²SCAN+rVV10", "starting_structure": "a calculated one from the Materials Cloud three-dimensional crystals database, as copied in the data set Massive Atomic Diversity"}, "ground_state": {"method": "r²SCAN+rVV10", "program": "dft", "energy_above_hull_meV_per_atom": 18, "magnetic_order": "ferromagnetic"}, "notes_on_the_results": {"notes": ["By Löwdin's projections, Ge's p orbital along the axis of Vzz holds 0.86 electrons, and the two across it 1.14 each on average. These counts move charge from anions to cations, so they compare only between sites with like neighbours, and to about 0.03 electron. In our tests such counts followed large changes of a gradient, but not always those of about 10%.", "At Fe1, Fe2 and Te, a coarser mesh of k-points may change the gradient by up to a quarter, or by 0.04 × 10²¹ V/m² where it is small."]}, "run_times": {"this_property": ["r²SCAN+rVV10 single point with electric field gradients, 2 runs (12 atoms, spin-polarised): 41 s (432 k-points) and 68 s (1,024 k-points) on 16 vCPUs (AMD EPYC).", "r²SCAN+rVV10 single point (12 atoms, 432 k-points, spin-polarised): 35 s on 16 vCPUs (AMD EPYC).", "Together these used 38 vCPU-minutes."]}}